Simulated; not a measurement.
{"formula": "KFePdO4", "space_group": "P2/m", "property": "band gap", "method": {"name": "HSE06, without phonons or spin–orbit coupling", "program": "dft", "known_error": "In our tests on 44 magnetic insulators of 3d metals, HSE06 missed the measured gap, mostly an edge of absorption, by 0.7 eV on average, and was usually too wide."}, "notes": ["Whether the gap is direct is judged in the zone of the magnetic cell, which is twice as large as the crystal's primitive cell and folds its bands.", "Excitations within a partly filled d shell can absorb light far below this gap.", "The remaining notes are on the crystal's structure and ground state.", "r²SCAN+U can choose the wrong magnetic order, or give one to a crystal that really has none."], "structure": {"cell": {"a": 5.227, "b": 3.055, "c": 6.494, "beta": 106.03}, "sites": [["K", "1a", 0, 0, 0], ["Fe", "1g", 0.5, 0, 0.5], ["Pd", "1f", 0, 0.5, 0.5], ["O", "2m", 0.2159, 0, 0.6631], ["O", "2n", 0.2748, 0.5, 0.3341]], "relaxed_in": "r²SCAN+U (U = 2.5 eV on Fe)", "starting_structure": "a calculated one, made by putting other elements into a structure from the Materials Project or the Crystallography Open Database and relaxing it with the learned potential PET-OMat"}, "values": {"band_gap_eV": 2.51, "gap_type": "indirect", "least_direct_gap_eV": 2.69, "sizes_of_the_largest_moments_within_atomic_spheres_μB": {"Fe": 4.07, "O": 0.22}}, "ground_state": {"method": "r²SCAN+U", "program": "dft", "energy_above_hull_meV_per_atom": 0, "band_gap_eV": 1.29, "magnetic_order": "antiferromagnetic"}, "notes_on_the_results": {"notes": ["The remaining notes are on the crystal's structure and ground state.", "The crystal's relaxation began in space group P-1 with 7 atoms in the primitive cell, and ended within 0.03 Å of the higher symmetry of space group P2/m."]}, "run_times": {"this_property": ["HSE06 single point with band energies (14 atoms, 40 k-points, bands at 7 k-points, spin-polarised): 35 s on 16 vCPUs (AMD EPYC)."]}}